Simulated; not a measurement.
{"formula": "MgIn2Se4", "space_group": "I-42m", "property": "relaxed structure and formation energy", "method": {"name": "r²SCAN+rVV10", "program": "dft"}, "notes": ["A learned potential took the relaxation's first steps, and DFT finished it. No distortion of lower symmetry was looked for, except any that an order of spins or orbitals brings, so the crystal may be unstable against one.", "The hull is built from a list of measured and predicted phases of these elements, in the same method. Most of those were relaxed by a learned potential and then loosely by DFT, which in a few left the potential's cell as it was.", "The formation energy is relative to hcp Mg, fcc In and trigonal Se.", "The gap in r²SCAN+rVV10 is typically 20 to 30% too narrow, by our tests."], "values": {"formation_energy_eV_per_atom": -0.905, "energy_above_hull_meV_per_atom": 13, "cohesive_energy_eV_per_atom": 3.46, "band_gap_eV": 1.53, "gap_is_direct": true, "least_direct_gap_eV": 1.53, "density_g_per_cm3": 4.82, "volume_Å3_per_atom": 28.04, "magnetic_order": "none", "dimensions_of_bonding": 3, "is_polar": false, "nearest_neighbours_Å": {"Mg–Se": 2.58, "In–Se": 2.6}, "neighbours": {"Mg": "4 Se at 2.58 Å [MgSe₄ tetrahedron, angles 106 to 117°]", "In": "4 Se at 2.60 Å [InSe₄ tetrahedron, angles 104 to 112°]", "Se": "1 Mg at 2.58 Å and 2 In at 2.60 Å"}, "lowest_mixture_of_other_formulas": [{"formula": "Mg2In2Se5", "space_group": "P-3m1", "share_of_atoms": 0.643, "formation_energy_eV_per_atom": -1.03, "structure_is_by_analogy": true}, {"formula": "In2Se3", "space_group": "I4_1/amd", "share_of_atoms": 0.357, "formation_energy_eV_per_atom": -0.674, "structure_is_by_analogy": true}], "energy_above_that_mixture_meV_per_atom": -2}, "structure": {"cell": {"a": 5.779, "c": 11.755}, "sites": [["Mg", "2a", 0, 0, 0], ["In", "4d", 0, 0.5, 0.25], ["Se", "8i", 0.2307, 0.2307, 0.3861]], "relaxed_in": "r²SCAN+rVV10", "before_relaxation": {"source": "a calculated one from the Alexandria database", "space_group": "I-42m", "cell": {"a": 5.869, "c": 11.961}, "sites": [["Mg", "2a", 0, 0, 0], ["In", "4d", 0, 0.5, 0.25], ["Se", "8i", 0.2323, 0.2323, 0.3856]]}}, "notes_on_the_results": {"notes": ["Through its 4 Se, Mg shares corners with 8 In. Through its 4 Se, In shares corners with 4 Mg and 4 In (In–Se–In 104°).", "The crystal lies 13 meV per atom above another structure of this formula, one from the Materials Project in space group P-1. That structure has a formation energy of −0.918 eV per atom and 27.3 Å³ per atom, and is listed with 28 atoms in its primitive cell. On its own mesh of k-points, that structure's gap is 1.4 eV in r²SCAN+rVV10.", "No moments survive from a start with parallel spins.", "The band gap is direct, at Γ."], "on_the_method": {"known_error": "On compounds with a large volume per atom in our tests, it missed measured formation enthalpies by 0.06 eV per atom and volumes by 1.7% on average. Its competing phases and elements may have used any of our builds. Put on one zero, their energies agreed within 0.13 meV per atom in nine of ten, but about one magnetic run in fifty ended in another state."}}, "run_times": {"relaxation_and_ground_state": ["The learned potential PET-MAD, first guess at the structure, which DFT may not use (7 atoms): 9 s on 4 vCPUs (Intel Xeon).", "r²SCAN+rVV10 single point, 2 runs (7 atoms): 19 s (200 k-points) and 22 s (75 k-points, spin-polarised) on 4 vCPUs (Intel Xeon).", "r²SCAN+rVV10 relaxation (7 atoms, 75 k-points, 6 steps): 29 s on 4 vCPUs (Intel Xeon).", "r²SCAN+rVV10 single point with band energies, 2 runs (7 atoms, 75 k-points): 12 s (bands at 3 k-points) and 26 s (bands at 49 k-points) on 4 vCPUs (Intel Xeon).", "Together these used 7.8 vCPU-minutes."]}}